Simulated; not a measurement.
{"formula": "Y6RuBr10", "space_group": "P-1", "property": "electric field gradients and quadrupole couplings", "method": {"name": "r²SCAN+rVV10", "program": "dft", "known_error": "In our tests on 74 crystals, none a known magnet or with a U, 83 quadrupole couplings lay typically 10% from the measured ones, but small ones can be far off, and in four salts with nearly degenerate d orbitals Fe's Mössbauer splittings were mostly 1.6 to 3 times too large."}, "notes": ["The gradients are for atoms at rest. Vzz is the tensor's principal value of largest size. A coupling is the size of eQVzz/h, for the isotope's tabulated quadrupole moment Q (Stone, IAEA, INDC(NDS)-0833, 2021). A site's number counts its element's sites in the structure's order.", "The gradients are those of the magnetic state, whose order, uneven filling of the orbitals or slight distortion can give a site a gradient or an asymmetry that the structure's symmetry forbids. Where it makes a site's atoms differ, the largest is given. An NQR line leaves out the hyperfine field of that order, which would split it.", "The remaining notes are on the crystal's structure and ground state.", "r²SCAN+rVV10 can choose the wrong magnetic order, or give one to a crystal that really has none."], "caution": "Some of these results are doubtful; see the notes after them.", "values": {"sites": {"Y1": {"Vzz_1e21_V_per_m2": -4.7, "asymmetry": 0.33}, "Y2": {"Vzz_1e21_V_per_m2": -5.24, "asymmetry": 0.61}, "Y3": {"Vzz_1e21_V_per_m2": -8.5, "asymmetry": 0.47}, "Ru": {"Vzz_1e21_V_per_m2": -21.3, "asymmetry": 0.13, "isotope": "101Ru", "quadrupole_coupling_size_MHz": 237, "highest_NQR_line_MHz": 70.9}, "Br1": {"Vzz_1e21_V_per_m2": -11.9, "asymmetry": 0.83, "Vzz_axis": "at 89° to its shortest bond (to Y)", "isotope": "79Br", "quadrupole_coupling_size_MHz": 88.9, "highest_NQR_line_MHz": 49.3}, "Br2": {"Vzz_1e21_V_per_m2": 2.88, "asymmetry": 0.29, "Vzz_axis": "at 63° to its shortest bond (to Y)", "isotope": "79Br", "quadrupole_coupling_size_MHz": 21.5, "highest_NQR_line_MHz": 10.9}, "Br3": {"Vzz_1e21_V_per_m2": -11.8, "asymmetry": 0.75, "Vzz_axis": "at 87° to its shortest bond (to Y)", "isotope": "79Br", "quadrupole_coupling_size_MHz": 88.0, "highest_NQR_line_MHz": 47.9}, "Br4": {"Vzz_1e21_V_per_m2": -6.73, "asymmetry": 0.15, "Vzz_axis": "at 90° to its shortest bond (to Y)", "isotope": "79Br", "quadrupole_coupling_size_MHz": 50.2, "highest_NQR_line_MHz": 25.2}, "Br5": {"Vzz_1e21_V_per_m2": 5.33, "asymmetry": 0.44, "Vzz_axis": "towards a neighbouring Y", "isotope": "79Br", "quadrupole_coupling_size_MHz": 39.8, "highest_NQR_line_MHz": 20.5}}}, "structure": {"cell": {"a": 7.266, "b": 9.012, "c": 9.009, "alpha": 108.52, "beta": 97.18, "gamma": 106.27}, "sites": [["Y", "2i", 0.026, 0.6997, 0.9063], ["Y", "2i", 0.1221, 0.043, 0.7516], ["Y", "2i", 0.3772, 0.144, 0.1865], ["Ru", "1a", 0, 0, 0], ["Br", "2i", 0.0899, 0.3716, 0.8202], ["Br", "2i", 0.1977, 0.7297, 0.6376], ["Br", "2i", 0.2658, 0.0871, 0.4651], ["Br", "2i", 0.3671, 0.4677, 0.2792], ["Br", "2i", 0.4505, 0.8168, 0.0886]], "relaxed_in": "r²SCAN+rVV10", "starting_structure": "a calculated one from the Open Quantum Materials Database"}, "ground_state": {"method": "r²SCAN+rVV10", "program": "dft", "energy_above_hull_meV_per_atom": 4, "magnetic_order": "antiferromagnetic"}, "notes_on_the_results": {"notes": ["By Löwdin's projections, Br1's p orbital along the axis of Vzz holds 1.88 electrons, and the two across it 1.77 each on average; Br3's p orbital along the axis of Vzz holds 1.88 electrons, and the two across it 1.77 each on average; Br4's p orbital along the axis of Vzz holds 1.86 electrons, and the two across it 1.78 each on average. These counts move charge from anions to cations, so they compare only between sites with like neighbours, and to about 0.03 electron. In our tests an imbalance of under 0.2 electron followed the gradient poorly.", "Where the asymmetry is near 1, Vzz's sign and axis say little.", "The remaining notes are on the crystal's structure and ground state.", "In r²SCAN+rVV10, a gap as narrow as this crystal's is often half the real one, or less."]}, "run_times": {"this_property": ["r²SCAN+rVV10 single point with electric field gradients (34 atoms, 48 k-points, spin-polarised): 1.8 min on 16 vCPUs (AMD EPYC).", "r²SCAN+rVV10 single point (34 atoms, 48 k-points, spin-polarised): 2.0 min on 16 vCPUs (AMD EPYC).", "Together these used 61 vCPU-minutes."]}}